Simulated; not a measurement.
{"formula": "BaPb2SnBr8", "space_group": "P2/m", "property": "band gap", "method": {"name": "HSE06, without phonons or spin–orbit coupling, but for the values that name the coupling", "program": "dft", "known_error": "In our tests on ten halides of Tl or Pb, HSE06 without spin–orbit coupling missed the measured gap by 0.3 eV on average, either way."}, "notes": ["HSE06's band edges were sought on its k-mesh, at points where the ground state's bands lie at or near their edges, and where its own levels pointed to a narrower gap. So a place that symmetry doesn't fix is usually taken from those bands, and is only rough.", "The change that spin–orbit coupling makes to the gap is from HSE06 made self-consistent with it.", "In our tests on five halides of Tl or Pb, HSE06's gap with the coupling was 0.4 to 1.0 eV narrower than the measured one.", "Coordinates of k are in the reciprocal axes of the conventional cell."], "values": {"band_gap_eV": 2.88, "gap_type": "indirect", "valence_top_at": "zone-boundary point k = (0, 0.5, 0)", "conduction_bottom_at": "near k = (0.21, 0, −0.01)", "least_direct_gap_eV": 3.18, "least_direct_gap_at": "Γ", "band_gap_with_spin_orbit_eV": 2.43, "least_direct_gap_with_spin_orbit_eV": 2.71}, "structure": {"cell": {"a": 6.975, "b": 9.168, "c": 6.97, "beta": 90.46}, "sites": [["Ba", "1a", 0, 0, 0], ["Pb", "2l", 0.5, 0.2579, 0.5], ["Sn", "1b", 0, 0.5, 0], ["Br", "2m", 0.2547, 0, 0.6214], ["Br", "2n", 0.2424, 0.5, 0.6472], ["Br", "4o", 0.259, 0.2675, 0.1396]], "relaxed_in": "r²SCAN+rVV10", "starting_structure": "a calculated one from the Alexandria database"}, "ground_state": {"method": "r²SCAN+rVV10", "program": "dft", "energy_above_hull_meV_per_atom": 73, "band_gap_eV": 2.47, "band_gap_with_spin_orbit_eV": 2.02, "magnetic_order": "none"}, "run_times": {"this_property": ["HSE06 single point with band energies, 2 runs (12 atoms): 15 s (8 k-points, bands at 3 k-points) and 19 s (24 k-points, bands at 6 k-points) on 16 vCPUs (Intel Xeon).", "HSE06+SOC single point with band energies (12 atoms, 8 k-points, bands at 3 k-points): 1.8 min on 16 vCPUs (Intel Xeon).", "Together these used 37 vCPU-minutes."]}}